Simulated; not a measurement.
{"formula": "SiC", "space_group": "P6_3mc", "property": "core-level shift in X-ray photoemission", "of": {"line": "Si 2p", "reference": "silicon, in space group 227"}, "method": {"name": "r²SCAN without spin–orbit coupling, with a core electron taken out of one atom in a supercell of 288 atoms, and the valence electrons relaxed (ΔSCF). Our own script subtracts the reference crystal's result", "program": "VASP 6.6.1, with our DFT code and pydefect 0.10.1 for a charged supercell's images", "known_error": "In our tests on 31 lines of mostly covalent crystals with a gap and no oxygen or halogen, it missed the measured shifts by 0.3 eV on average, usually too high, and by about 0.9 in diamond, AlN and ZnS, while in ionic oxides most shifts were about 1 eV too high."}, "notes": ["The hole leaves the supercell charged. The screening part includes a correction of −0.11 eV for its periodic images, with the electrons' permittivity of 6.5 to 6.8 that our DFT code gives in r²SCAN.", "Counted from the valence band's top, as the known error's measurements of such crystals are too, a shift tells as much of that top as of the atom's charge. Counted from the Fermi level, as most spectra are, the line would lie higher by up to that top's real distance from the conduction band. The top is r²SCAN's, whose error differs between kinds of state, so a small shift between two crystals with unlike tops may be the functional's.", "The reference is counted from its valence band's top, so the shift is higher than it would be from its Fermi level, by up to its gap. The reference's hole is corrected for its periodic images, and that is subtracted with it.", "The sites of Si are numbered as the structure lists them, and a value without a site is the mean over its atoms.", "A positive shift is a higher binding energy than the reference's. The initial-state part is from the level's depth in the ground state, and the screening part is positive where the hole is screened less well than in the reference. Satellites, vibrations and surfaces are left out.", "The level's depth is from the crystal's own cell, and the screening part from two runs of the supercell with the same settings, with the hole and without. There the hole's atom is a species of its own, and the others may have softer PAW files.", "The reference was calculated at its measured structure.", "The remaining notes are on the crystal's structure and ground state.", "The gap in r²SCAN is typically 20 to 30% too narrow, by our tests."], "values": {"binding_energy_from_the_valence_band_top_eV": 99.12, "binding_energy_shift_eV": 0.33, "initial_state_part_eV": -0.48, "screening_part_eV": 0.82, "binding_energy_from_the_valence_band_top_by_site_eV": {"Si1": 99.11, "Si2": 99.12, "Si3": 99.09, "Si4": 99.17, "Si5": 99.1, "Si6": 99.1, "Si7": 99.14, "Si8": 99.16}, "binding_energy_shift_by_site_eV": {"Si1": 0.32, "Si2": 0.33, "Si3": 0.3, "Si4": 0.38, "Si5": 0.31, "Si6": 0.31, "Si7": 0.35, "Si8": 0.36}, "initial_state_part_by_site_eV": {"Si1": -0.49, "Si2": -0.49, "Si3": -0.52, "Si4": -0.43, "Si5": -0.5, "Si6": -0.51, "Si7": -0.46, "Si8": -0.46}, "screening_part_by_site_eV": {"Si1": 0.81, "Si2": 0.82, "Si3": 0.82, "Si4": 0.81, "Si5": 0.81, "Si6": 0.82, "Si7": 0.81, "Si8": 0.82}, "counted_from": "the valence band's top", "reference_counted_from": "the valence band's top"}, "structure": {"cell": {"a": 3.078, "c": 40.289}, "sites": [["Si", "2a", 0, 0, 0], ["Si", "2a", 0, 0, 0.125], ["Si", "2a", 0, 0, 0.2501], ["Si", "2b", "1/3", "2/3", 0.0625], ["Si", "2b", "1/3", "2/3", 0.3125], ["Si", "2b", "1/3", "2/3", 0.4376], ["Si", "2b", "1/3", "2/3", 0.6876], ["Si", "2b", "1/3", "2/3", 0.8751], ["C", "2a", 0, 0, 0.0469], ["C", "2a", 0, 0, 0.1719], ["C", "2a", 0, 0, 0.297], ["C", "2b", "1/3", "2/3", 0.1095], ["C", "2b", "1/3", "2/3", 0.3594], ["C", "2b", "1/3", "2/3", 0.4844], ["C", "2b", "1/3", "2/3", 0.7346], ["C", "2b", "1/3", "2/3", 0.9221]], "relaxed_in": "r²SCAN", "starting_structure": "a calculated one from the Materials Project"}, "ground_state": {"method": "r²SCAN", "program": "our DFT code", "energy_above_hull_meV_per_atom": 0, "magnetic_order": "none"}, "run_times": {"this_property": ["Our DFT code, r²SCAN DFPT permittivity and Born charges with their ground state (32 atoms, 100 k-points, further k-points of its own for the field's response): 26 s on 16 vCPUs (AMD EPYC).", "pydefect, image-charge correction, 2 runs: 2 s each on 4 vCPUs (AMD EPYC).", "Our DFT code, r²SCAN DFPT permittivity and Born charges with their ground state (2 atoms, 9×9×9 k-mesh, further k-points of its own for the field's response): 3 s on 4 vCPUs (AMD EPYC).", "Its runs, timed or not, include those on its reference."]}}